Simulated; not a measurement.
{"material": "amorphous Ba₀.₆Sc₀.₄O₁.₂ on GaN", "family": "amorphous insulators on GaN and silicon carbide", "design": {"channel": "GaN", "host": "Ba", "guest": "Sc", "share": 0.4, "nitrogen": 0}, "what": "one cell of amorphous Ba₀.₆Sc₀.₄O₁.₂", "formula": "Ba27Sc18O54", "method": "Quenched from the melt with the learned potential PET-MAD, which also gave the vibrations, and relaxed with its cell in r²SCAN (our DFT code). The gap with vibrations is from one snapshot, so its difference from the gap at rest is noisy. A gap is at Γ. It passes over one filled level for every 20 anions, and up to as many empty ones that are spread over fewer than ten atoms. Our DFT code is version 0.2.0, and VASP is version 6.6.1, in our patched build r10. PET-MAD gives forces in two ways, as the gradient of its energy and by a quicker direct prediction, which needn't agree with it. This cell was quenched with the gradient, and the glasses in the method's own check against measurements with the direct forces. The optical permittivity is from r²SCAN in VASP.", "check_against_measurements": {"summary": "Barriers for holes were compared with 18 photoemission values from three groups, mostly of simple oxides on GaN. A change of insulator within one group's values was 0.63 eV off, against 1.03 eV for predicting no change, but among the metal oxides alone it was hardly better than predicting no change. Barriers for electrons failed the same check (1.6 eV off, no better than no change), and oxynitrides, the interface's own dipole and the other properties are unchecked.", "properties": {"barrier for holes": {"bar": "missed, with an error in a change of 0.63 eV, where 0.5 was allowed and predicting no change gives 1.03", "least_change_taken_as_resolved": "0.65 eV"}}, "failed": {"barrier for electrons": "an error in a change of 1.63 eV, against a bar of 0.50 and 1.60 for predicting no change"}}, "known_limit": "Against 12 measured cases on GaN and SiC, ten of this method's conduction edges were within about 0.8 eV, as often high as low. MgO's was about 3 eV too low, and that of an oxide of Al and Ti 1.5 eV too high. So a change in the barrier for electrons between insulators was no better than predicting none.", "caveats": ["By our own rule, a cell is partly crystallised if its cations' strongest Bragg peak is over half a perfect crystal's. Glassy ones have 0.15 to 0.4 of it, and some lie between.", "The hybrid's gaps of these glasses can miss those of real films by about 2 eV either way. Silica's is 9.9 eV against a measured 8.9 (Afanas'ev and Stesmans, 2000), and MgO's barriers on GaN are 2.3 eV for holes and 0.1 for electrons, against a measured 1.2 and 2.8 (Supardan and colleagues, 2019)."], "quench_ps": 13.8, "partly_crystallised": false, "density_g_cm3": 4.61, "optical_permittivity_zz": 3.547, "gap_ev": {"r2scan": 3.111, "hse06": 4.025, "dielectric_dependent_pbe0": 5.018, "dielectric_dependent_pbe0_with_vibrations": 4.825}, "cations": {"Ba": {"anions_around": 5.63, "median_bond_angstrom": 2.727}, "Sc": {"anions_around": 4.778, "median_bond_angstrom": 2.026}}, "largest_force_left_ev_angstrom": 0.042, "structure_from_learned_potential": {"lattice_angstrom": [[12.478, 0.0, 0.0], [0.0, 12.478, 0.0], [0.0, 0.0, 12.478]], "sites_fractional": [["O", 0.8485, 0.1991, 0.5056], ["Ba", 0.6542, 0.8626, 0.3211], ["Ba", 0.68, 0.6949, 0.0586], ["O", 0.7755, 0.2095, 0.2482], ["O", 0.9007, 0.1818, 0.9736], ["Sc", 0.3882, 0.2655, 0.1469], ["O", 0.4278, 0.5687, 0.7611], ["Ba", 0.985, 0.0281, 0.0672], ["Sc", 0.7642, 0.214, 0.8912], ["O", 0.4942, 0.7504, 0.9469], ["Ba", 0.9284, 0.0318, 0.585], ["O", 0.9093, 0.9122, 0.9048], ["Sc", 0.1938, 0.3946, 0.075], ["O", 0.82, 0.986, 0.3858], ["O", 0.2711, 0.7463, 0.1065], ["Ba", 0.2771, 0.4852, 0.6239], ["O", 0.4564, 0.9942, 0.8602], ["O", 0.2972, 0.8299, 0.6019], ["Ba", 0.2505, 0.1878, 0.6272], ["O", 0.8594, 0.6288, 0.9708], ["Sc", 0.5404, 0.6546, 0.822], ["Ba", 0.0477, 0.5319, 0.8535], ["O", 0.6771, 0.2965, 0.7804], ["O", 0.9701, 0.3434, 0.8069], ["Sc", 0.135, 0.7986, 0.1614], ["O", 0.7507, 0.6839, 0.2793], ["O", 0.7822, 0.4122, 0.6178], ["O", 0.2178, 0.4883, 0.95], ["Ba", 0.1994, 0.3024, 0.3368], ["Sc", 0.8609, 0.136, 0.3571], ["Ba", 0.0893, 0.9128, 0.783], ["Sc", 0.996, 0.186, 0.8263], ["O", 0.2646, 0.0965, 0.4022], ["O", 0.1818, 0.3379, 0.5198], ["O", 0.3908, 0.313, 0.719], ["O", 0.0675, 0.4174, 0.17], ["O", 0.6809, 0.0768, 0.9141], ["Ba", 0.9574, 0.5873, 0.2344], ["O", 0.4068, 0.0901, 0.163], ["O", 0.1573, 0.9547, 0.1929], ["O", 0.0618, 0.1443, 0.6851], ["Sc", 0.7819, 0.9755, 0.8312], ["Ba", 0.8942, 0.3154, 0.1234], ["O", 0.8412, 0.1393, 0.7595], ["Sc", 0.136, 0.0286, 0.3341], ["Ba", 0.4578, 0.7169, 0.514], ["Ba", 0.7794, 0.6045, 0.525], ["O", 0.0922, 0.5474, 0.6625], ["Ba", 0.6265, 0.1081, 0.1239], ["Sc", 0.3839, 0.9036, 0.7313], ["O", 0.2623, 0.2516, 0.0437], ["Ba", 0.5623, 0.4311, 0.633], ["O", 0.6713, 0.6394, 0.7197], ["O", 0.7453, 0.3449, 0.9931], ["Ba", 0.2837, 0.6971, 0.9141], ["Sc", 0.6692, 0.8022, 0.6859], ["O", 0.0959, 0.0767, 0.9081], ["O", 0.6186, 0.2248, 0.5733], ["O", 0.4167, 0.2552, 0.3087], ["O", 0.6579, 0.7952, 0.5236], ["Ba", 0.6074, 0.0228, 0.5284], ["Ba", 0.9385, 0.825, 0.3469], ["O", 0.5094, 0.6948, 0.2751], ["Sc", 0.7601, 0.2567, 0.6385], ["O", 0.5995, 0.9033, 0.0913], ["Ba", 0.4157, 0.8585, 0.1801], ["O", 0.1195, 0.9285, 0.4556], ["Ba", 0.313, 0.5963, 0.2623], ["Ba", 0.618, 0.2994, 0.3643], ["Sc", 0.5611, 0.8969, 0.9321], ["Ba", 0.3951, 0.407, 0.8931], ["Ba", 0.5196, 0.1624, 0.7636], ["Ba", 0.2819, 0.0505, 0.9843], ["O", 0.5116, 0.8021, 0.7183], ["O", 0.9733, 0.8001, 0.1254], ["O", 0.1223, 0.7051, 0.2832], ["Sc", 0.9399, 0.765, 0.971], ["Ba", 0.1329, 0.6967, 0.51], ["O", 0.607, 0.5148, 0.4395], ["O", 0.3932, 0.0259, 0.618], ["Ba", 0.9975, 0.3704, 0.5982], ["O", 0.5752, 0.0834, 0.3396], ["O", 0.3143, 0.4119, 0.1758], ["O", 0.5922, 0.5304, 0.9363], ["O", 0.761, 0.9401, 0.676], ["Ba", 0.7776, 0.4846, 0.8281], ["Sc", 0.624, 0.5871, 0.2995], ["O", 0.9465, 0.6458, 0.4304], ["O", 0.4122, 0.9218, 0.3917], ["O", 0.5132, 0.2949, 0.0535], ["Sc", 0.6181, 0.4151, 0.0475], ["O", 0.0172, 0.1328, 0.3085], ["O", 0.3035, 0.5975, 0.4607], ["Sc", 0.3004, 0.9503, 0.4994], ["Sc", 0.4179, 0.0947, 0.322], ["O", 0.2681, 0.888, 0.8368], ["O", 0.6908, 0.8415, 0.8576], ["O", 0.075, 0.7391, 0.902], ["O", 0.6496, 0.4754, 0.1886]]}, "structure_after_r2scan": {"lattice_angstrom": [[13.072, 0.156, 0.17], [0.156, 12.124, 0.205], [0.17, 0.205, 12.236]], "sites_fractional": [["O", 0.8343, 0.1867, 0.4854], ["Ba", 0.6521, 0.864, 0.3036], ["Ba", 0.6835, 0.7061, 0.0466], ["O", 0.7816, 0.2019, 0.2226], ["O", 0.8679, 0.1561, 0.9554], ["Sc", 0.3849, 0.2612, 0.162], ["O", 0.4315, 0.5831, 0.7718], ["Ba", 0.973, 0.0256, 0.0795], ["Sc", 0.7415, 0.2021, 0.8673], ["O", 0.489, 0.7658, 0.9491], ["Ba", 0.944, 0.0328, 0.5724], ["O", 0.9077, 0.899, 0.905], ["Sc", 0.1969, 0.3855, 0.0742], ["O", 0.8156, 0.9772, 0.3663], ["O", 0.2805, 0.7391, 0.1115], ["Ba", 0.279, 0.5026, 0.6581], ["O", 0.4424, 0.0114, 0.8592], ["O", 0.2975, 0.8321, 0.6121], ["Ba", 0.2242, 0.1996, 0.7256], ["O", 0.8704, 0.6209, 0.9759], ["Sc", 0.5402, 0.6673, 0.8266], ["Ba", 0.0502, 0.5255, 0.8887], ["O", 0.6669, 0.3022, 0.7599], ["O", 0.9705, 0.3451, 0.8199], ["Sc", 0.1355, 0.7822, 0.1393], ["O", 0.7614, 0.6794, 0.2961], ["O", 0.7975, 0.4224, 0.6141], ["O", 0.2353, 0.4851, 0.95], ["Ba", 0.2476, 0.3046, 0.4033], ["Sc", 0.8626, 0.1292, 0.3356], ["Ba", 0.0893, 0.9101, 0.7944], ["Sc", 0.9745, 0.1803, 0.8284], ["O", 0.2581, 0.0944, 0.3833], ["O", 0.1787, 0.3407, 0.5869], ["O", 0.3987, 0.3234, 0.7227], ["O", 0.0517, 0.4195, 0.1102], ["O", 0.6644, 0.0602, 0.8812], ["Ba", 0.9671, 0.5674, 0.238], ["O", 0.4062, 0.0889, 0.1689], ["O", 0.1536, 0.9441, 0.1749], ["O", 0.0523, 0.106, 0.7011], ["Sc", 0.7838, 0.9561, 0.8253], ["Ba", 0.8833, 0.3202, 0.0829], ["O", 0.8321, 0.1502, 0.7361], ["Sc", 0.1402, 0.0194, 0.3188], ["Ba", 0.4533, 0.7355, 0.5146], ["Ba", 0.7755, 0.6107, 0.5121], ["O", 0.0986, 0.5829, 0.6905], ["Ba", 0.6253, 0.1155, 0.1145], ["Sc", 0.3727, 0.9174, 0.7373], ["O", 0.2889, 0.2566, 0.0308], ["Ba", 0.5604, 0.4433, 0.6303], ["O", 0.6596, 0.6393, 0.7093], ["O", 0.7224, 0.3298, 0.9763], ["Ba", 0.2899, 0.6955, 0.9152], ["Sc", 0.6651, 0.804, 0.6777], ["O", 0.086, 0.097, 0.9236], ["O", 0.626, 0.2383, 0.5515], ["O", 0.4243, 0.2479, 0.3259], ["O", 0.6492, 0.8083, 0.5155], ["Ba", 0.6729, 0.0317, 0.5093], ["Ba", 0.9352, 0.8124, 0.3467], ["O", 0.5273, 0.6943, 0.2563], ["Sc", 0.7618, 0.2661, 0.6202], ["O", 0.601, 0.9123, 0.0766], ["Ba", 0.4237, 0.8532, 0.1613], ["O", 0.1248, 0.9235, 0.454], ["Ba", 0.3214, 0.5906, 0.2637], ["Ba", 0.618, 0.2982, 0.3482], ["Sc", 0.5591, 0.9153, 0.9143], ["Ba", 0.4115, 0.4013, 0.9037], ["Ba", 0.5121, 0.1593, 0.7202], ["Ba", 0.27, 0.0485, 0.0004], ["O", 0.5153, 0.8295, 0.7211], ["O", 0.9585, 0.8035, 0.1445], ["O", 0.1206, 0.6845, 0.2704], ["Sc", 0.9419, 0.7602, 0.9926], ["Ba", 0.1404, 0.6985, 0.4993], ["O", 0.6146, 0.5071, 0.432], ["O", 0.3435, 0.0488, 0.6313], ["Ba", 0.0036, 0.4307, 0.6011], ["O", 0.577, 0.0676, 0.3284], ["O", 0.2848, 0.394, 0.2037], ["O", 0.5986, 0.5442, 0.9381], ["O", 0.7834, 0.9186, 0.669], ["Ba", 0.7758, 0.4866, 0.8193], ["Sc", 0.6381, 0.5857, 0.2927], ["O", 0.9614, 0.6074, 0.4466], ["O", 0.3974, 0.9194, 0.4015], ["O", 0.5117, 0.3147, 0.0889], ["Sc", 0.6205, 0.4211, 0.0495], ["O", 0.0106, 0.1043, 0.2959], ["O", 0.3093, 0.5899, 0.4679], ["Sc", 0.2824, 0.9617, 0.5076], ["Sc", 0.4236, 0.0796, 0.33], ["O", 0.2617, 0.8981, 0.8472], ["O", 0.6874, 0.8302, 0.854], ["O", 0.0911, 0.7422, 0.9754], ["O", 0.678, 0.4771, 0.18]]}, "run_times": ["r²SCAN and HSE06 on the channel's crystal in our DFT code (4 atoms): 11 s on 16 vCPUs (Intel Xeon).", "melt and quench of the insulator on the channel with PET-MAD, 10 runs (276 atoms): 1,122 to 2,822 s each on 16 vCPUs (AMD EPYC).", "r²SCAN relaxation of the stack in our DFT code, 10 runs (366 atoms): 577 to 1,699 s each on 16 vCPUs (AMD EPYC, Intel Xeon).", "melt, quench and vibrations of the glass with PET-MAD, on its energy's gradient, 6 runs (99 atoms): 2,239 to 3,742 s each on 4 vCPUs (AMD EPYC, Intel Xeon).", "r²SCAN relaxation of the glass in our DFT code, 6 runs (99 atoms): 154 to 739 s each on 16 vCPUs (AMD EPYC).", "levels of the glass in our DFT code, once with HSE06 and twice with dielectric-dependent PBE0, 6 runs (99 atoms): 382 to 682 s each on 16 vCPUs (AMD EPYC, Intel Xeon)."]}